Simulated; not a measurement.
{"subject": "A step of wet etching: the Si–O bond of Si(OH)₂(O⁻)–OSiH₃, attacked in water by H₃PO₄, with 3 further water molecules", "context": "The cluster is a free molecule that stands for one site of SiO₂ in an alkali, with no lattice to hold it. The etchant is met in hot phosphoric acid. Clusters and etchants are crossed systematically, so this needn't be a workable etch, and one step's rate isn't a film's etch rate.", "cluster_smiles": "[O-][Si:1](O)(O)[O:2][SiH3]", "etchant_smiles": "[OH:3]P(O)(O)=O", "numbered_atoms": "1 is the centre, 2 leaves it, and 3 or an atom like it attacks. Protons on N, O, S and halogens are free to move, so the names are of the starting forms.", "total_charge": -1, "method": {"search": "A learned potential (OrbMol-v2), with a correction for the solvent that we fitted to DFT, searched at random for the complexes, intermediates and saddles, with protons passing directly or by way of the other molecules. It kept only paths on which the named etchant breaks the named bond, though a water may bind the centre too, and which leave the cluster's other bonds whole. So an attack by another of the molecules, on another bond or on a capping group may be faster. Most of that search ran on a quicker network that we taught to copy the potential, which then refined the lowest. All structures are closed shells, so no path by way of radicals, or of the solid's own electrons and holes, was searched.", "structures_and_vibrations": "B3LYP-D4 in PySCF, in a C-PCM continuum of water with SMD's radii (but at least 2 Å for metals), then converged the lowest candidates, followed each saddle downhill to both its ends by relaxations in short steps, and gave the vibrations, by differences of its forces. Its basis is def2-SVP on H to F, and def2-TZVP on heavier atoms without the main groups' f functions, with diffuse functions on N, chalcogens and halogens. Every structure, vibration and energy here is from DFT or beyond. ", "energies": "Final energies are single points by PySCF, in the def2-TZVPD basis with density fitting, in SMD's continuum of water at 25 °C, with SMD18's radii for Br and I and at least 2 Å for each metal. Elements past Kr have def2's scalar-relativistic core potentials, and there is no other relativity, no spin–orbit coupling and no counterpoise correction. The second continuum is C-PCM, with 1.2 times the van der Waals radii (1.32 Å for H, and at least 2.4 Å for metals) and no surface tensions. The values in a vacuum are on the same structures. There most ions with two or more negative charges don't bind their last electrons, which only the basis holds in. CCSD(T) is a composite estimate of its basis limit in a vacuum, with ωB97M-V's solvation energy added: Hartree–Fock in quadruple zeta, MP2's correlation extrapolated from triple and quadruple zeta (both by PySCF), and Psi4's DLPNO-CCSD(T) less its local MP2 in triple zeta, with its normal cut-offs, but for a tight one on pairs and looser ones on triples. The bases are jun-cc-pV(n+d)Z for H, B to F and Al to Cl, cc-pwCVnZ for the d block, and aug-cc-pwCVnZ less its highest diffuse shell for the heavier p block, with core potentials from Cu on. The d block's outer cores and the heavier p block's d shells are correlated, and other cores are frozen. On 14 small reactions of ours, the local approximation was 0.014 eV (0.6% of their mean size) from canonical CCSD(T) on average, and at most 0.04 eV (3%), and bound every complex a little too weakly.", "charges_and_bond_orders": "Charges, Wiberg's bond orders (both in intrinsic atomic orbitals) and frontier levels are ωB97M-V's in SMD. Atoms are numbered by their lines in that point's own structure, and angles are in degrees.", "free_energies": "A free energy adds to each method's energy the zero-point and thermal terms of a rigid rotor and harmonic oscillator, with Grimme's free-rotor entropy for soft modes, at 1 mol/L. Each state is the lowest arrangement that was found for it, with no symmetry number or entropy of conformers, so values are for one bond. Changes of conformer and of hydrogen bonds, the moves of protons away from an intermediate's centre or within the reactants' and products' complexes, and a metal's uptake of water are all taken to be fast.", "barriers_and_rates": "The barrier is the largest rise in free energy along the path, from the separate reactants, their complex, or any intermediate that is reached before that rise's top. B3LYP-D4, with estimated thermal terms, judges which minima off the path are so reached. But where such a minimum seemed deep enough to raise the barrier, and its way in lay within about 30 kJ/mol of that top, ωB97M-V at 25 °C settles it for all methods. Every method's barrier is along the path that is lowest by ωB97M-V, which needn't be its own lowest. Rates are Eyring's, with no tunnelling or recrossing. The continuum is that of pure water at 25 °C at every temperature, which is a rough stand-in for a hot or concentrated bath, and its own entropy is counted in the energy. Bringing molecules together costs a gas's entropy here, so a barrier from the separate reactants probably grows too fast with temperature, by roughly 15 kJ/mol in 100 K, and these rates give no reliable activation energy."}, "known_errors": "These calculations missed their check against measurements, in every method. On 31 measured rates of molecules in water, ωB97M-V's barriers are 13 kJ/mol (17%) off on average, which is over a hundredfold in rate. It orders 49 of 53 clearly different pairs of molecules' rates rightly, but its differences are about as far off as the measured ones are large. Against 19 etch rates of Si, Ge and their compounds, each taken as one site's barrier, it's 27 kJ/mol (30%) off, and orders only 16 of 21 clear pairs rightly, so it doesn't predict selectivities. Its 22 activation energies are 30 kJ/mol (51%) too low on average. No molecule tested an oxidation, fluoride's attack on Si, or any bond of Si or Ge but Si–O, and nothing tested HfO₂, ZrO₂, a low-k film or any III–V compound but AlN. For Si–O bonds, ωB97M-V's barriers are 13 kJ/mol (19%) too high on average for four methylsiloxanes with H₃O⁺ and OH⁻, but 30 (30%) too low against six etch rates of silica. In our own tests, three new searches in place of the one, with an earlier and less thorough way of following them up, moved 102 barriers by 4 kJ/mol (6%) on average, 13 of them by over 10, and by at most 26. Converging and vibrating the structures again in a triple-zeta basis on every atom moved 21 smaller cases' barriers by 1.2 kJ/mol (1.4%) on average, and by at most 4. The forces leave out the grid's response. Adding it, on a finer grid, moved 34 structures' free energies by 0.3 kJ/mol on average (0.4% of a typical barrier), and by at most 3.", "separate_reactants": {"about": "The zero of every level is the cluster alone at 1 mol/L, and the etchant together with its waters at 1 mol/L, each in the continuum.", "cluster": {"centre": "Si2", "centre's_charge": 1.86, "centre's_neighbours": [{"atoms": "Si2–O5", "group": "O(Si), which leaves", "length_ang": 1.664, "bond_order": 0.64, "charge": -1.04, "hydrogen_bonds_accepted": 0}, {"atoms": "Si2–O1", "group": "O", "length_ang": 1.567, "bond_order": 1.1, "charge": -1.23, "hydrogen_bonds_accepted": 0, "angle_from_the_leaving_atom": 115}, {"atoms": "Si2–O3", "group": "OH", "length_ang": 1.674, "bond_order": 0.67, "charge": -0.94, "hydrogen_bonds_accepted": 0, "angle_from_the_leaving_atom": 100}, {"atoms": "Si2–O4", "group": "OH", "length_ang": 1.671, "bond_order": 0.67, "charge": -0.94, "hydrogen_bonds_accepted": 0, "angle_from_the_leaving_atom": 106}], "highest_filled_eV": -9.71, "lowest_empty_eV": 0.782}, "etchant_with_its_waters": {"molecules": "H₃PO₄ + 3 H₂O", "highest_filled_eV": -11.023, "imaginary_modes_counted_as_real_per_cm": ["14i"]}}, "mechanism": "associative: the centre takes a new group, and the bond breaks afterwards", "lowest_path_found": [{"point": "the reactants' complex", "molecules": "Si₂H₆O₄ + H₂PO₄⁻ + 3 H₂O", "free_energy_at_25_C_kJ_per_mol": {"ωB97M-V": -60.8, "PBE0-D3(BJ)": -69.8, "r²SCAN-D4": -70.3, "LC-ωPBE-D3(BJ)": -63.4, "ωB97M-V in C-PCM": -85.6}, "energy_without_thermal_terms_by_ωB97M-V_kJ_per_mol": -121.3, "centre": "Si2", "centre's_charge": 1.94, "centre's_neighbours": [{"atoms": "Si2–O5", "group": "O(Si), which leaves", "length_ang": 1.622, "bond_order": 0.73, "charge": -1.02, "hydrogen_bonds_accepted": 0}, {"atoms": "Si2–O1", "group": "OH", "length_ang": 1.627, "bond_order": 0.78, "charge": -0.95, "hydrogen_bonds_accepted": 0, "angle_from_the_leaving_atom": 108}, {"atoms": "Si2–O3", "group": "OH", "length_ang": 1.624, "bond_order": 0.78, "charge": -0.95, "hydrogen_bonds_accepted": 0, "angle_from_the_leaving_atom": 109}, {"atoms": "Si2–O4", "group": "OH", "length_ang": 1.655, "bond_order": 0.69, "charge": -0.89, "hydrogen_bonds_accepted": 1, "angle_from_the_leaving_atom": 109}], "imaginary_modes_counted_as_real_per_cm": ["18i", "12i"]}, {"point": "saddle 1", "what": "Between the two ends of its descents, Si2–O11 forms.", "unstable_mode_per_cm": "118i", "that_mode_mostly_changes": ["Si2–O11"], "free_energy_at_25_C_kJ_per_mol": {"ωB97M-V": -26.0, "PBE0-D3(BJ)": -27.4, "r²SCAN-D4": -31.4, "LC-ωPBE-D3(BJ)": -24.9, "ωB97M-V in C-PCM": -50.2}, "energy_without_thermal_terms_by_ωB97M-V_kJ_per_mol": -95.9, "centre": "Si2", "centre's_charge": 1.88, "centre's_neighbours": [{"atoms": "Si2–O5", "group": "O(Si), which leaves", "length_ang": 1.685, "bond_order": 0.62, "charge": -1.04, "hydrogen_bonds_accepted": 0}, {"atoms": "Si2–O1", "group": "OH", "length_ang": 1.656, "bond_order": 0.72, "charge": -0.92, "hydrogen_bonds_accepted": 0, "angle_from_the_leaving_atom": 96}, {"atoms": "Si2–O3", "group": "OH", "length_ang": 1.644, "bond_order": 0.75, "charge": -0.93, "hydrogen_bonds_accepted": 0, "angle_from_the_leaving_atom": 98}, {"atoms": "Si2–O4", "group": "OH", "length_ang": 1.675, "bond_order": 0.67, "charge": -0.88, "hydrogen_bonds_accepted": 1, "angle_from_the_leaving_atom": 98}, {"atoms": "Si2–O11", "group": "O(P)", "length_ang": 2.202, "bond_order": 0.26, "charge": -1.03, "hydrogen_bonds_accepted": 0, "angle_from_the_leaving_atom": 175}]}, {"point": "intermediate 1", "what": "an adduct", "molecules": "Si₂H₈PO₈⁻ + 3 H₂O", "free_energy_at_25_C_kJ_per_mol": {"ωB97M-V": -26.5, "PBE0-D3(BJ)": -26.3, "r²SCAN-D4": -30.7, "LC-ωPBE-D3(BJ)": -26.5, "ωB97M-V in C-PCM": -52.6}, "energy_without_thermal_terms_by_ωB97M-V_kJ_per_mol": -104.5, "centre": "Si2", "centre's_charge": 1.86, "centre's_neighbours": [{"atoms": "Si2–O5", "group": "O(Si), which leaves", "length_ang": 1.736, "bond_order": 0.57, "charge": -1.05, "hydrogen_bonds_accepted": 0}, {"atoms": "Si2–O1", "group": "OH", "length_ang": 1.687, "bond_order": 0.67, "charge": -0.89, "hydrogen_bonds_accepted": 1, "angle_from_the_leaving_atom": 93}, {"atoms": "Si2–O3", "group": "OH", "length_ang": 1.663, "bond_order": 0.73, "charge": -0.92, "hydrogen_bonds_accepted": 0, "angle_from_the_leaving_atom": 92}, {"atoms": "Si2–O4", "group": "OH", "length_ang": 1.708, "bond_order": 0.62, "charge": -0.86, "hydrogen_bonds_accepted": 2, "angle_from_the_leaving_atom": 92}, {"atoms": "Si2–O11", "group": "O(P)", "length_ang": 1.833, "bond_order": 0.46, "charge": -0.99, "hydrogen_bonds_accepted": 0, "angle_from_the_leaving_atom": 178}]}, {"point": "saddle 2", "what": "Between the two ends of its descents, Si2–O5 breaks and H21 moves from O9 to O5.", "unstable_mode_per_cm": "680i", "that_mode_mostly_changes": ["O9–H21", "O5–H21"], "free_energy_at_25_C_kJ_per_mol": {"ωB97M-V": 3.3, "PBE0-D3(BJ)": -1.5, "r²SCAN-D4": -6.7, "LC-ωPBE-D3(BJ)": -0.2, "ωB97M-V in C-PCM": -17.1}, "energy_without_thermal_terms_by_ωB97M-V_kJ_per_mol": -67.2, "centre": "Si2", "centre's_charge": 1.87, "centre's_neighbours": [{"atoms": "Si2–O5", "group": "OH(Si), which leaves", "length_ang": 1.908, "bond_order": 0.4, "charge": -0.92, "hydrogen_bonds_accepted": 0}, {"atoms": "Si2–O1", "group": "OH", "length_ang": 1.668, "bond_order": 0.71, "charge": -0.91, "hydrogen_bonds_accepted": 1, "angle_from_the_leaving_atom": 89}, {"atoms": "Si2–O3", "group": "OH", "length_ang": 1.67, "bond_order": 0.71, "charge": -0.9, "hydrogen_bonds_accepted": 0, "angle_from_the_leaving_atom": 84}, {"atoms": "Si2–O4", "group": "OH", "length_ang": 1.716, "bond_order": 0.63, "charge": -0.95, "hydrogen_bonds_accepted": 0, "angle_from_the_leaving_atom": 175}, {"atoms": "Si2–O11", "group": "O(P)", "length_ang": 1.708, "bond_order": 0.6, "charge": -0.99, "hydrogen_bonds_accepted": 0, "angle_from_the_leaving_atom": 87}], "other_changing_bonds": [{"atoms": "O5–H21", "length_ang": 1.198, "bond_order": 0.41}, {"atoms": "O9–H21", "length_ang": 1.209, "bond_order": 0.41}]}, {"point": "the products' complex", "molecules": "SiH₄PO₇⁻ + SiH₄O + 3 H₂O", "free_energy_at_25_C_kJ_per_mol": {"ωB97M-V": -45.1, "PBE0-D3(BJ)": -55.4, "r²SCAN-D4": -55.6, "LC-ωPBE-D3(BJ)": -47.1, "ωB97M-V in C-PCM": -63.2}, "energy_without_thermal_terms_by_ωB97M-V_kJ_per_mol": -116.9, "centre": "Si2", "centre's_charge": 1.95, "centre's_neighbours": [{"atoms": "Si2–O5", "group": "OH(Si), which leaves", "length_ang": 3.662, "bond_order": 0, "charge": -0.91, "hydrogen_bonds_accepted": 1}, {"atoms": "Si2–O1", "group": "OH", "length_ang": 1.627, "bond_order": 0.76, "charge": -0.92, "hydrogen_bonds_accepted": 1}, {"atoms": "Si2–O3", "group": "OH", "length_ang": 1.626, "bond_order": 0.78, "charge": -0.93, "hydrogen_bonds_accepted": 0}, {"atoms": "Si2–O4", "group": "OH", "length_ang": 1.632, "bond_order": 0.76, "charge": -0.91, "hydrogen_bonds_accepted": 0}, {"atoms": "Si2–O11", "group": "O(P)", "length_ang": 1.648, "bond_order": 0.68, "charge": -1.0, "hydrogen_bonds_accepted": 0}]}], "barrier": {"at_25_C_kJ_per_mol": {"ωB97M-V": 64.1, "PBE0-D3(BJ)": 68.4, "r²SCAN-D4": 63.6, "LC-ωPBE-D3(BJ)": 63.2, "ωB97M-V in C-PCM": 68.6}, "range_over_the_methods_kJ_per_mol": 5.4, "that_range_as_percent_of_ωB97M-V's_barrier": 8, "by_ωB97M-V_it_runs": "from the reactants' complex to saddle 2", "its_parts_by_ωB97M-V_kJ_per_mol": {"energy_in_a_vacuum": 54.7, "the_continuum": -0.6, "zero_point_energy": -1.4, "thermal_enthalpy": -5.4, "minus_T_times_entropy": 16.8}, "the_same_rise_by_the_structures'_B3LYP-D4_kJ_per_mol": 75.1}, "rates": [{"celsius": 25, "barrier_by_ωB97M-V_kJ_per_mol": 64.1, "log10_of_the_rate_per_second_with_1_mol_per_L_of_etchant": {"ωB97M-V": 1.6, "PBE0-D3(BJ)": 0.8, "r²SCAN-D4": 1.7, "LC-ωPBE-D3(BJ)": 1.7, "ωB97M-V in C-PCM": 0.8}, "log10_of_the_dilute_rate_constant_from_the_separate_reactants_by_ωB97M-V_L_per_mol_s": "so high that the reactants' meeting would limit it"}, {"celsius": 80, "barrier_by_ωB97M-V_kJ_per_mol": 66.1, "log10_of_the_rate_per_second_with_1_mol_per_L_of_etchant": {"ωB97M-V": 3.1, "PBE0-D3(BJ)": 2.5, "r²SCAN-D4": 3.2, "LC-ωPBE-D3(BJ)": 3.2, "ωB97M-V in C-PCM": 2.4}}, {"celsius": 160, "barrier_by_ωB97M-V_kJ_per_mol": 68.8, "log10_of_the_rate_per_second_with_1_mol_per_L_of_etchant": {"ωB97M-V": 4.7, "PBE0-D3(BJ)": 4.1, "r²SCAN-D4": 4.7, "LC-ωPBE-D3(BJ)": 4.8, "ωB97M-V in C-PCM": 4.1}}], "another_path": {"mechanism": "associative: the centre takes a new group, and the bond breaks afterwards", "points": ["the reactants' complex", "saddle 1", "intermediate 1", {"point": "saddle 3", "what": "Between the two ends of its descents, H21 moves from O9 to O5.", "unstable_mode_per_cm": "302i", "that_mode_mostly_changes": ["O9–H21", "O5–H21"], "free_energy_at_25_C_kJ_per_mol": {"ωB97M-V": 5.7, "PBE0-D3(BJ)": -0.3, "r²SCAN-D4": -5.3, "LC-ωPBE-D3(BJ)": 0.8, "ωB97M-V in C-PCM": -14.1}, "energy_without_thermal_terms_by_ωB97M-V_kJ_per_mol": -68.3, "centre": "Si2", "centre's_charge": 1.87, "centre's_neighbours": [{"atoms": "Si2–O5", "group": "OH(Si), which leaves", "length_ang": 1.9, "bond_order": 0.39, "charge": -0.89, "hydrogen_bonds_accepted": 0}, {"atoms": "Si2–O1", "group": "OH", "length_ang": 1.667, "bond_order": 0.72, "charge": -0.9, "hydrogen_bonds_accepted": 0, "angle_from_the_leaving_atom": 85}, {"atoms": "Si2–O3", "group": "OH", "length_ang": 1.676, "bond_order": 0.69, "charge": -0.88, "hydrogen_bonds_accepted": 1, "angle_from_the_leaving_atom": 85}, {"atoms": "Si2–O4", "group": "OH", "length_ang": 1.732, "bond_order": 0.61, "charge": -0.9, "hydrogen_bonds_accepted": 1, "angle_from_the_leaving_atom": 177}, {"atoms": "Si2–O11", "group": "O(P)", "length_ang": 1.686, "bond_order": 0.64, "charge": -0.99, "hydrogen_bonds_accepted": 0, "angle_from_the_leaving_atom": 88}], "other_changing_bonds": [{"atoms": "O5–H21", "length_ang": 1.123, "bond_order": 0.49}, {"atoms": "O9–H21", "length_ang": 1.303, "bond_order": 0.33}]}, {"point": "intermediate 2", "what": "an adduct", "molecules": "Si₂H₈PO₈⁻ + 3 H₂O", "free_energy_at_25_C_kJ_per_mol": {"ωB97M-V": -0.4, "PBE0-D3(BJ)": -1.2, "r²SCAN-D4": -4.8, "LC-ωPBE-D3(BJ)": -1.6, "ωB97M-V in C-PCM": -19.0}, "energy_without_thermal_terms_by_ωB97M-V_kJ_per_mol": -73.3, "centre": "Si2", "centre's_charge": 1.87, "centre's_neighbours": [{"atoms": "Si2–O5", "group": "OH(Si), which leaves", "length_ang": 1.952, "bond_order": 0.34, "charge": -0.84, "hydrogen_bonds_accepted": 0}, {"atoms": "Si2–O1", "group": "OH", "length_ang": 1.656, "bond_order": 0.72, "charge": -0.92, "hydrogen_bonds_accepted": 0, "angle_from_the_leaving_atom": 83}, {"atoms": "Si2–O3", "group": "OH", "length_ang": 1.663, "bond_order": 0.7, "charge": -0.9, "hydrogen_bonds_accepted": 1, "angle_from_the_leaving_atom": 87}, {"atoms": "Si2–O4", "group": "OH", "length_ang": 1.665, "bond_order": 0.71, "charge": -0.92, "hydrogen_bonds_accepted": 0, "angle_from_the_leaving_atom": 85}, {"atoms": "Si2–O10", "group": "O(P)", "length_ang": 1.756, "bond_order": 0.56, "charge": -1.0, "hydrogen_bonds_accepted": 0, "angle_from_the_leaving_atom": 177}]}, {"point": "saddle 4", "what": "Between the two ends of its descents, Si2–O5 breaks.", "unstable_mode_per_cm": "106i", "that_mode_mostly_changes": ["Si2–O5"], "free_energy_at_25_C_kJ_per_mol": {"ωB97M-V": -0.1, "PBE0-D3(BJ)": 1.1, "r²SCAN-D4": -2.7, "LC-ωPBE-D3(BJ)": 2.4, "ωB97M-V in C-PCM": -21.1}, "energy_without_thermal_terms_by_ωB97M-V_kJ_per_mol": -66.8, "centre": "Si2", "centre's_charge": 1.9, "centre's_neighbours": [{"atoms": "Si2–O5", "group": "OH(Si), which leaves", "length_ang": 2.366, "bond_order": 0.17, "charge": -0.88, "hydrogen_bonds_accepted": 0}, {"atoms": "Si2–O1", "group": "OH", "length_ang": 1.641, "bond_order": 0.75, "charge": -0.92, "hydrogen_bonds_accepted": 0, "angle_from_the_leaving_atom": 77}, {"atoms": "Si2–O3", "group": "OH", "length_ang": 1.644, "bond_order": 0.73, "charge": -0.9, "hydrogen_bonds_accepted": 1, "angle_from_the_leaving_atom": 81}, {"atoms": "Si2–O4", "group": "OH", "length_ang": 1.645, "bond_order": 0.74, "charge": -0.91, "hydrogen_bonds_accepted": 0, "angle_from_the_leaving_atom": 78}, {"atoms": "Si2–O10", "group": "O(P)", "length_ang": 1.698, "bond_order": 0.62, "charge": -1.0, "hydrogen_bonds_accepted": 0, "angle_from_the_leaving_atom": 177}], "other_imaginary_modes_counted_as_real_per_cm": ["13i"]}, "the products' complex"], "barrier_at_25_C_kJ_per_mol": {"ωB97M-V": 66.4, "PBE0-D3(BJ)": 71.0, "r²SCAN-D4": 67.6, "LC-ωPBE-D3(BJ)": 65.8, "ωB97M-V in C-PCM": 71.6}}, "net_reaction": {"about": "That bond's reaction with the neutral reagent, between separate molecules in the continuum with no explicit water, each at 1 mol/L but for water, which is pure. The form of O=P(O)(O)O[Si]([O-])(O)O that is used has O(P) and OH(Si) in place of the named form's O(Si) and OH(P), since none was found that is clearly lower by ωB97M-V. Against eight measured equilibria, ωB97M-V's net reactions are 28 kJ/mol (109%) too favourable for the four in which HF replaces a borate's OH, and 6 (47%) off on average for the rest.", "smiles": "O=P(O)(O)O + [O-][Si](O)(O)O[SiH3] >> O=P(O)(O)O[Si]([O-])(O)O + O[SiH3]", "free_energy_at_25_C_kJ_per_mol": {"ωB97M-V": -71.9, "PBE0-D3(BJ)": -75.1, "r²SCAN-D4": -73.1, "LC-ωPBE-D3(BJ)": -75.2, "CCSD(T)": -72.9, "ωB97M-V in C-PCM": -83.0}, "energy_without_thermal_terms_by_ωB97M-V_kJ_per_mol": -77.3}, "other_saddles_or_held_points": {"about": "These are the structures' own B3LYP-D4 energies, with no thermal terms, above the reactants' complex. None is on the paths above.", "list": [{"between": ["intermediate 1", "an adduct"], "is_a_saddle": true, "energy_kJ_per_mol": 56.4, "changing_bonds_ang": ["O–H 1.19", "O–H 1.02", "O–H 1.23"]}, {"between": ["the products' complex", "an adduct"], "is_a_saddle": true, "energy_kJ_per_mol": 80.3, "changing_bonds_ang": ["O–H 1.55", "O–H 1.54", "O–H 1.02", "O–H 1.23", "O–H 1.19", "O–H 1.03"]}]}, "starts_in_the_search": 9619, "series": ["Si(OH)₂–OSiH₃, with OH or O⁻ on the centre, in which what changes is the number of O⁻ groups on the centre", "Si(OH)₂(O⁻)–OSiH₃ with each etchant"], "structures_ang": {"the separate cluster": ["O 0.897 0.891 -1.695", "Si 0.567 0.892 -0.163", "O -0.487 2.078 0.370", "O 1.960 1.037 0.749", "O -0.204 -0.472 0.395", "Si -0.911 -1.812 -0.233", "H -0.258 2.983 0.115", "H 1.840 1.101 1.708", "H -2.080 -1.452 -1.077", "H 0.048 -2.587 -1.061", "H -1.371 -2.659 0.894"], "the reactants' complex": ["O -0.440 2.279 -1.242", "Si -0.418 2.221 0.384", "O -1.132 0.896 0.995", "O 1.133 2.205 0.962", "O -1.166 3.545 0.949", "Si -2.387 4.637 0.778", "O 1.897 -1.474 -0.981", "P 0.414 -1.230 -1.522", "O 0.201 -2.464 -2.497", "O -0.546 -1.292 -0.347", "O 0.337 0.020 -2.356", "O -0.358 -3.527 1.149", "O 0.208 -4.772 -1.214", "O 2.421 -0.221 1.279", "H -0.935 0.034 0.522", "H 1.750 2.882 0.644", "H -2.200 5.689 1.802", "H -3.694 3.967 0.981", "H -2.345 5.238 -0.576", "H 2.095 -1.003 -0.113", "H 0.222 -3.363 -2.039", "H -0.426 -2.659 0.669", "H 0.406 -3.431 1.738", "H 0.053 -4.438 -0.293", "H -0.143 1.445 -1.715", "H 1.092 -5.170 -1.197", "H 1.989 -0.671 2.021", "H 1.973 0.655 1.217"], "saddle 1": ["O -1.562 1.389 -1.276", "Si -0.543 1.525 0.024", "O -0.533 0.371 1.195", "O 0.848 2.433 -0.185", "O -1.448 2.679 0.852", "Si -2.173 2.810 2.311", "O 2.930 -0.899 -0.945", "P 1.367 -1.162 -0.894", "O 1.231 -2.208 -2.074", "O 0.949 -1.767 0.430", "O 0.618 0.118 -1.210", "O -1.290 -3.287 0.527", "O -1.107 -3.385 -2.179", "O 3.402 1.514 -0.049", "H -0.030 -0.461 1.025", "H 0.775 3.308 0.228", "H -1.192 2.703 3.423", "H -3.214 1.766 2.502", "H -2.822 4.143 2.382", "H 3.178 0.012 -0.581", "H 0.321 -2.646 -2.145", "H -0.448 -2.762 0.563", "H -1.085 -4.130 0.958", "H -1.304 -3.413 -1.206", "H -1.219 0.765 -1.932", "H -1.791 -2.814 -2.563", "H 3.662 1.521 0.885", "H 2.479 1.876 -0.066"], "intermediate 1": ["O 1.344 1.399 -0.300", "Si 0.037 0.435 -0.761", "O -1.433 1.070 -1.213", "O 0.216 -1.247 -0.530", "O 0.583 0.329 -2.405", "Si -0.085 0.650 -3.857", "O 0.290 -0.101 3.292", "P -0.867 -0.271 2.229", "O -2.174 0.097 2.843", "O -0.876 -1.802 1.784", "O -0.472 0.544 0.997", "O 2.514 0.367 2.020", "O 2.606 -2.093 0.765", "O -3.421 1.477 0.744", "H -2.090 1.217 -0.497", "H 0.338 -1.731 -1.360", "H 0.914 0.310 -4.905", "H -0.441 2.086 -4.017", "H -1.306 -0.160 -4.114", "H 1.197 0.074 2.857", "H 1.937 1.580 -1.043", "H -0.474 -1.880 0.875", "H 2.160 0.850 1.236", "H 2.699 -0.532 1.657", "H 2.367 -2.817 1.364", "H 1.769 -1.862 0.306", "H -3.088 0.988 1.532", "H -4.242 1.025 0.498"], "saddle 2": ["O -0.187 -1.532 0.822", "Si -1.482 -0.481 0.882", "O -2.979 -0.822 0.225", "O -1.993 -0.953 2.450", "O -1.056 0.089 -0.889", "Si -1.795 -0.277 -2.327", "O 1.172 2.051 2.016", "P -0.045 2.233 1.022", "O 0.441 1.887 -0.415", "O -0.620 3.589 1.201", "O -1.077 1.098 1.388", "O 2.182 -0.362 1.834", "O 2.727 0.411 -0.793", "O 1.459 -1.960 -1.337", "H -3.599 -1.207 0.862", "H -1.329 -0.832 3.142", "H -3.101 0.406 -2.477", "H -0.883 0.205 -3.395", "H -1.971 -1.741 -2.461", "H 1.588 1.125 2.000", "H -0.268 0.988 -0.800", "H 0.287 -1.634 -0.037", "H 2.595 -0.209 0.956", "H 1.371 -0.875 1.618", "H 3.462 0.860 -1.236", "H 1.999 1.071 -0.712", "H 1.131 -2.013 -2.246", "H 1.971 -1.118 -1.293"], "the products' complex": ["O 0.159 -1.578 1.594", "Si -1.198 -0.699 1.773", "O -2.245 -0.900 0.545", "O -1.867 -1.217 3.168", "O -1.701 0.642 -1.597", "Si -1.371 0.108 -3.129", "O 1.355 2.128 2.018", "P -0.049 2.118 1.271", "O 0.157 1.768 -0.192", "O -0.762 3.387 1.583", "O -0.839 0.899 1.959", "O 2.616 -0.162 1.639", "O 2.068 0.121 -1.085", "O 0.944 -2.332 -0.804", "H -2.114 -0.376 -0.288", "H -2.613 -0.724 3.541", "H -2.658 0.030 -3.859", "H -0.450 1.048 -3.815", "H -0.752 -1.242 -3.103", "H 1.888 1.279 1.900", "H -0.979 1.137 -1.091", "H 0.391 -1.923 0.679", "H 2.670 -0.115 0.659", "H 1.841 -0.746 1.788", "H 2.542 0.503 -1.838", "H 1.384 0.788 -0.809", "H 0.229 -2.474 -1.443", "H 1.356 -1.470 -1.061"], "saddle 3": ["O -2.642 0.086 -1.082", "Si -1.247 -0.109 -0.191", "O -0.423 -1.568 -0.155", "O -2.018 -0.435 1.325", "O -0.354 0.171 -1.845", "Si -0.820 -0.286 -3.381", "O 1.687 2.093 1.370", "P 0.788 2.189 0.076", "O 1.505 1.499 -1.103", "O 0.391 3.608 -0.131", "O -0.478 1.276 0.385", "O 2.217 -0.294 2.199", "O -0.186 -1.127 3.245", "O 2.341 -1.213 -0.423", "H -0.604 -2.102 0.633", "H -2.536 0.296 1.691", "H -1.398 -1.646 -3.332", "H -1.797 0.668 -3.949", "H 0.411 -0.281 -4.205", "H 1.906 1.149 1.698", "H 0.581 0.764 -1.655", "H -3.454 -0.115 -0.596", "H 2.324 -0.755 1.333", "H 1.364 -0.629 2.575", "H -0.376 -0.641 4.061", "H -0.892 -0.849 2.607", "H 1.390 -1.463 -0.414", "H 2.317 -0.287 -0.734"], "intermediate 2": ["O 1.187 -1.622 0.259", "Si 0.495 -0.118 0.286", "O -0.874 0.153 -0.619", "O 0.827 0.975 1.497", "O -0.678 -0.945 1.609", "Si -0.854 -2.602 1.859", "O 2.899 -1.303 -1.784", "P 2.579 0.159 -1.985", "O 3.913 1.047 -1.759", "O 1.606 0.638 -0.844", "O 2.057 0.587 -3.329", "O -0.542 1.241 -3.087", "O -2.976 1.588 0.361", "O -2.328 0.617 2.782", "H -0.724 0.552 -1.516", "H -2.215 1.094 -0.038", "H 0.339 -3.170 2.519", "H -1.152 -3.290 0.588", "H -2.018 -2.713 2.770", "H 1.877 -1.717 -0.445", "H 4.396 0.818 -0.948", "H -1.053 0.745 -3.745", "H 0.409 1.009 -3.264", "H 1.444 1.666 1.217", "H -2.783 2.524 0.199", "H -2.646 1.108 1.977", "H -1.315 -0.316 2.115", "H -1.867 1.275 3.326"], "saddle 4": ["O 1.328 -1.489 0.346", "Si 0.667 0.010 0.247", "O -0.774 0.130 -0.535", "O 0.822 1.007 1.546", "O -0.702 -1.063 1.852", "Si -1.002 -2.693 1.777", "O 3.090 -1.154 -1.696", "P 2.708 0.270 -1.982", "O 4.038 1.149 -1.738", "O 1.714 0.777 -0.847", "O 2.118 0.610 -3.323", "O -0.568 0.824 -3.114", "O -2.839 1.639 0.436", "O -2.525 0.545 2.895", "H -0.710 0.386 -1.500", "H -2.082 1.128 0.057", "H 0.139 -3.451 2.336", "H -1.251 -3.126 0.382", "H -2.214 -2.972 2.590", "H 2.042 -1.607 -0.331", "H 3.956 2.071 -2.033", "H -0.980 0.164 -3.692", "H 0.410 0.743 -3.278", "H 1.413 1.759 1.391", "H -2.586 2.570 0.346", "H -2.702 1.063 2.067", "H -1.381 -0.467 2.286", "H -2.128 1.177 3.514"]}, "run_times": ["search by a learned potential (OrbMol-v2) plus a model of solvation (28 atoms): 1,191 s on 32 vCPUs (AMD EPYC).", "convergence of saddles, with the descents to their ends, by B3LYP-D4 in C-PCM water, in PySCF, 6 runs (28 atoms): 584 to 1,094 s each on 16 vCPUs (AMD EPYC, Intel Xeon).", "relaxation of the lowest candidates by B3LYP-D4 in C-PCM water, in PySCF, 5 runs (28 atoms): 64 to 670 s each on 16 vCPUs (AMD EPYC, Intel Xeon).", "vibrations by B3LYP-D4 in C-PCM water, in PySCF, 8 runs (28 atoms): 679 to 858 s each on 32 vCPUs (AMD EPYC, Intel Xeon).", "def2-TZVPD single points in PySCF, in four functionals in SMD water, and in ωB97M-V also in C-PCM and a vacuum, 10 runs (28 atoms): 598 to 896 s each on 8 vCPUs (AMD EPYC, Intel Xeon).", "search by a learned potential (OrbMol-v2) plus a model of solvation, 3 runs (11 to 17 atoms): 47 to 428 s each on 16 vCPUs (AMD EPYC, Intel Xeon).", "relaxation of the lowest candidates by B3LYP-D4 in C-PCM water, in PySCF, 5 runs (6 to 17 atoms): 17 to 276 s each on 4 vCPUs (AMD EPYC).", "vibrations by B3LYP-D4 in C-PCM water, in PySCF, 3 runs (6 to 11 atoms): 21 to 204 s each on 4 vCPUs (AMD EPYC).", "vibrations by B3LYP-D4 in C-PCM water, in PySCF, 2 runs (13 to 17 atoms): 179 to 212 s each on 16 vCPUs (AMD EPYC).", "search by a learned potential (OrbMol-v2) plus a model of solvation, 2 runs (6 to 8 atoms): 18 to 161 s each on 4 vCPUs (AMD EPYC).", "def2-TZVPD single points in PySCF, in four functionals in SMD water, and in ωB97M-V also in C-PCM and a vacuum, 5 runs (6 to 17 atoms): 39 to 211 s each on 4 vCPUs (AMD EPYC, Intel Xeon)."]}